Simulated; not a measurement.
{"what": "The passage of one Ca atom through monolayer 1T-PtSe₂ with no defect.", "series": ["Metals through monolayer 1T-PtSe₂ with no defect (the metal changes)", "Ca through openings in monolayer 1T-PtSe₂ (the opening changes)", "Ca through sheets with no defect (the sheet changes)"], "method": "Plane-wave PAW DFT in our DFT code, with a smooth cutoff about 570 eV, Gaussian smearing of 0.01 eV, a dipole correction and a search for lower electronic states at each minimum and top. Structures, and every value that names no other method, are from r²SCAN+rVV10 on Γ alone, at its own lattice constant. The values of HSE06+rVV10, rev-vdW-DF2, RPBE are single points at those structures, and not their own minima or saddles. HSE06's rVV10 has our DFT code's own fitted damping. RPBE has no dispersion. Each value under energies includes the change that r²SCAN+rVV10 gave on a Γ-centred 3×3 k-mesh. The periodic cell is neutral, with one guest, and the sheet free-standing, with no substrate, metal film or field. Energies are static, with no zero-point or thermal terms, and with collinear spin and no spin–orbit coupling.", "search": "The learned potential PET-MAD-S 1.6 proposed the structures: it dropped the atom on up to ten spots of each face (or of one, where they're alike) and put it at 16 random places in the sheet, all within 2.4 Å of the cell's middle, and relaxed 15 ways through, of which 3 had their minima relaxed in DFT. The minima and tops given here were then relaxed in r²SCAN+rVV10, with every atom free and the cell fixed, the tops by a climbing elastic band. The atom was also dropped on any of the usual sites that those lacked in r²SCAN+rVV10 itself. The path is the lowest over all those hops, which may be joined through copies by symmetry. Hops that looked far lower than the highest weren't climbed. No path was tried on which the atom stays behind in place of one of the sheet's, so a lower route may exist.", "lab_check": "The barriers are unchecked, as we found no measured one for a metal's passage through a known opening. Against related measurements, mostly on supported sheets or bulk crystals, r²SCAN+rVV10 missed two of our marks. Taking a top under the free atom's energy plus 0.3 eV as passable, it gave 4 of 5 reported outcomes (3 of them inferred with DFT's help), but not the only one that was blocked, Au at bilayer silica. For K on graphene it gave a binding 46% (0.46 eV) stronger, and a height just over 7% lower, than those on graphite, against marks of 25% and 7%. It met our marks on 6 bond lengths in graphene's holes (1.2% off on average; 4 are EXAFS fits of N-doped carbon powders) and on adatoms' sites and magnetism (5 of 6 right, but not Co's site).", "known_errors": "The search can miss a lower path or minimum. A second one, with other random starts and twice the effort, moved 5 of 58 random cases' barriers by over 0.1 eV: one down by 0.4 eV (53%), and four up by 8 to 14%. Another learned potential led DFT to a barrier over 0.1 eV lower in 2 of 27 (by 4 to 5%), and to such a deeper minimum in 1 of 28 (by 7% of its binding). Cells about twice as large moved 10 barriers by 0.05 eV on average (1.5% of their mean, but 45% of the smallest), and their binding energies by up to 7%, though the cases that depend most on the k-mesh weren't among them. In 4 cases VASP, on the same structures, differed by up to 0.02 eV in the barrier (at most 8%) and up to 0.13 eV in the binding energy (29% of that one).", "definitions": "A minimum counts if the guest has pulled none of the sheet's atoms from its place, or else only where no other was found. A landing is the lowest such one that an atom dropped from that side relaxed into, which can lie within the sheet, or at which the proposed paths stopped at over 1.8 Å from the middle on that side, if the way from there has the same top. A barrier is the path's top over that landing, so it leaves out the energy to get away again afterwards. The binding energy is the free atom's and the empty sheet's, less that of the deepest minimum that counts, which needn't lie on the path. A height is over the sheet's middle plane, as that lies about the atom. The solid metal is fcc Ca.", "doubts": ["Some of these results are doubtful; see the notes after them."], "empty_sheet": {"cell": "Pt16Se32", "unstrained_lattice_constant_A": 3.684, "faces_are_alike": true, "widest_straight_channel_radius_to_the_nuclei_A": 1.22, "cell_moment_muB": {"r²SCAN+rVV10": 0.0, "HSE06+rVV10": 0.0, "rev-vdW-DF2": 0.0, "RPBE": 0.0}, "highest_filled_and_lowest_empty_level_from_the_upper_vacuum_eV": {"r²SCAN+rVV10": [-5.87, -4.3], "HSE06+rVV10": [-6.06, -4.14]}}, "free_atom_moment_muB": {"r²SCAN+rVV10": 0.0, "HSE06+rVV10": 0.0, "rev-vdW-DF2": 0.0, "RPBE": 0.0}, "energies": {"barrier_from_above_eV": {"r²SCAN+rVV10": 2.49, "HSE06+rVV10": 2.81, "rev-vdW-DF2": 2.0, "RPBE": 1.88}, "binding_energy_eV": {"r²SCAN+rVV10": 2.9, "HSE06+rVV10": 2.69, "rev-vdW-DF2": 2.43, "RPBE": 1.9}, "top_over_the_free_atom_eV": {"r²SCAN+rVV10": -0.41, "HSE06+rVV10": 0.12, "rev-vdW-DF2": -0.42, "RPBE": -0.02}, "deepest_minimum_over_the_solid_metal_eV": {"r²SCAN+rVV10": -0.66}, "top_over_the_solid_metal_eV": {"r²SCAN+rVV10": 1.82}}, "agreement": {"barrier_from_above": "The 4 functionals span 0.93 eV (37% of r²SCAN+rVV10's value), and agree on the sign.", "binding_energy": "The 4 functionals span 1.00 eV (34% of r²SCAN+rVV10's value), and agree on the sign.", "top_over_the_free_atom": "The 4 functionals span 0.54 eV (132% of r²SCAN+rVV10's value), and differ in sign."}, "rates": {"about": "log₁₀ of the passages a second of an atom at the upper landing, by Arrhenius's law with an assumed, and not calculated, attempt frequency of 10¹³ per second. It leaves out getting away on the far side, and the atom's leaving by easier ways.", "at_100_C": {"r²SCAN+rVV10": -20.6, "HSE06+rVV10": -25.0, "rev-vdW-DF2": -14.0, "RPBE": -12.4, "spread_in_decades": 12.6}, "at_400_C": {"r²SCAN+rVV10": -5.6, "HSE06+rVV10": -8.0, "rev-vdW-DF2": -2.0, "RPBE": -1.1, "spread_in_decades": 7.0}}, "landing_from_above": {"height_A": 2.73, "nearest_neighbours_A": {"Se": [2.72, 2.79, 2.79], "Pt": [2.83]}, "guest_hirshfeld_moment_muB": 0.0, "guest_bader_charge_e": 1.46, "sheet_bonds_opened": ["Pt–Se from 2.51 to 3.46 Å"], "largest_move_of_a_sheet_atom_A": 0.85, "cell_moment_muB": {"r²SCAN+rVV10": 0.0, "HSE06+rVV10": 0.0, "rev-vdW-DF2": 0.0, "RPBE": 0.0}, "highest_filled_and_lowest_empty_level_from_the_upper_vacuum_eV": {"r²SCAN+rVV10": [-4.18, -3.65], "HSE06+rVV10": [-4.48, -3.51]}}, "top_of_the_path": {"height_A": -0.0, "nearest_neighbours_A": {"Pt": [2.67, 2.67, 3.19, 3.19], "Se": [2.82, 2.82]}, "guest_hirshfeld_moment_muB": 0.0, "guest_bader_charge_e": 1.42, "sheet_bonds_opened": ["Pt–Se from 2.51 to 4.89 Å", "Pt–Se from 2.51 to 3.53 Å", "Pt–Se from 2.51 to 4.89 Å", "Pt–Se from 2.51 to 3.53 Å"], "largest_move_of_a_sheet_atom_A": 1.4, "cell_moment_muB": {"r²SCAN+rVV10": 0.0, "HSE06+rVV10": 0.0, "rev-vdW-DF2": 0.0, "RPBE": 0.0}, "highest_filled_and_lowest_empty_level_from_the_upper_vacuum_eV": {"r²SCAN+rVV10": [-5.59, -5.15], "HSE06+rVV10": [-5.89, -5.17]}, "energy_of_bending_the_sheet_alone_eV": 6.2}, "path": {"about": "From above to below, in r²SCAN+rVV10, without the finer mesh. Energies count from the landing from above, and the images' include the smearing's entropy.", "steps": [{"minimum_eV": 0.0, "height_A": 2.73, "nearest_neighbours_A": {"Se": [2.72, 2.79, 2.79], "Pt": [2.83]}}, {"hop": "not climbed, as it looked far lower than the highest"}, {"minimum_eV": 0.28, "height_A": 1.7, "nearest_neighbours_A": {"Se": [2.67, 2.67, 3.0, 3.14], "Pt": [2.77, 3.25, 3.25]}}, {"hop": "a copy of another by symmetry", "top_eV": 2.19, "images_height_A": [1.7, 1.33, 0.74, -0.0, -1.1, -1.59, -2.56, -2.49, -2.73], "images_eV": [0.28, 1.05, 1.79, 2.19, 1.54, 0.34, 0.26, 0.24, 0.0], "images_cell_moment_muB": [0, 0, 0, 0, 0, 0, 0, 0, 0]}, {"minimum_eV": 0.0, "height_A": -2.73, "nearest_neighbours_A": {"Se": [2.72, 2.79, 2.79], "Pt": [2.83]}}], "higher_paths_tops_eV": [2.36]}, "structures": {"about": "Cartesian positions in Å, from r²SCAN+rVV10, of the guest and of 24 of the sheet's atoms about its way.", "cell": [[14.737, 0.0, 0.0], [-7.368, 12.763, 0.0], [0.0, 0.0, 17.0]], "empty": ["Pt -0.92 1.60 0.00", "Se 0.92 0.53 1.33", "Se -0.92 -0.53 -1.33", "Pt -2.76 4.79 0.00", "Se -0.92 3.72 1.33", "Se -2.76 2.66 -1.33", "Pt 0.92 -1.60 0.00", "Se 2.76 -2.66 1.33", "Se 0.92 -3.72 -1.33", "Pt 2.76 1.60 0.00", "Se 2.76 -0.53 -1.32", "Pt 0.92 4.79 0.00", "Se 2.76 3.72 1.33", "Se 0.92 2.66 -1.33", "Se -6.45 0.53 1.33", "Se -4.61 -2.66 1.32", "Pt -4.61 1.60 0.00", "Se -2.76 0.53 1.33", "Se -4.61 -0.53 -1.33", "Se -4.61 3.72 1.33", "Pt -0.92 -4.79 0.00", "Pt -2.76 -1.60 0.00", "Se -0.92 -2.66 1.33", "Se -2.76 -3.72 -1.33"], "landing_from_above": ["Ca -0.68 1.45 2.77", "Pt -1.01 1.64 -0.03", "Se 1.53 0.18 1.80", "Se -0.83 -0.49 -1.19", "Pt -2.83 4.82 -0.08", "Se -1.00 3.79 1.27", "Se -3.09 2.85 -1.59", "Pt 0.98 -1.63 0.14", "Se 2.85 -2.74 1.39", "Se 0.89 -3.66 -1.31", "Pt 2.82 1.56 0.14", "Se 2.78 -0.54 -1.21", "Pt 0.92 4.78 0.01", "Se 2.76 3.74 1.38", "Se 0.93 2.56 -1.19", "Se -6.46 0.54 1.29", "Se -4.61 -2.66 1.31", "Pt -4.67 1.64 -0.08", "Se -2.86 0.57 1.27", "Se -4.60 -0.53 -1.37", "Se -4.65 3.75 1.24", "Pt -0.94 -4.77 0.00", "Pt -2.75 -1.59 0.01", "Se -0.94 -2.67 1.38", "Se -2.76 -3.69 -1.32"], "top_of_the_path": ["Ca -1.84 0.00 0.00", "Pt -0.63 1.98 1.32", "Se 1.01 0.21 1.43", "Se -0.85 -1.33 -2.28", "Pt -2.78 4.90 0.13", "Se -1.02 4.30 1.75", "Se -2.92 2.80 -1.24", "Pt 0.85 -1.68 -0.28", "Se 2.67 -2.59 1.20", "Se 0.91 -3.86 -1.51", "Pt 2.75 1.53 0.14", "Se 2.74 -0.47 -1.41", "Pt 0.89 4.88 0.23", "Se 2.78 3.71 1.48", "Se 0.66 2.58 -0.72", "Se -6.43 0.47 1.41", "Se -4.35 -2.58 0.72", "Pt -4.54 1.68 0.28", "Se -2.84 1.33 2.28", "Se -4.70 -0.21 -1.43", "Se -4.59 3.86 1.51", "Pt -0.91 -4.90 -0.13", "Pt -3.06 -1.98 -1.31", "Se -0.77 -2.80 1.24", "Se -2.67 -4.30 -1.75"]}, "notes_on_the_results": {"doubts": ["The finer k-mesh moved r²SCAN+rVV10's barrier from 2.20 to 2.49 eV, so it probably depends on the cell's size too."]}, "run_times": ["relaxation with r²SCAN+rVV10 in our DFT code (3 atoms): 9 s on 8 vCPUs (AMD EPYC).", "starting structures, relaxed by the learned potential PET-MAD-S 1.6 (48 atoms): 30 s on 4 vCPUs (AMD EPYC).", "r²SCAN+rVV10 relaxations in our DFT code, with searches for lower electronic states, 10 runs (48 to 49 atoms): 60 to 970 s each on 16 vCPUs (AMD EPYC, Intel Xeon).", "a search for resting places and paths, by the learned potential PET-MAD-S 1.6 (49 atoms): 574 s on 8 vCPUs (Intel Xeon).", "r²SCAN+rVV10 climbing elastic band in our DFT code, with a search for lower electronic states at its top, 4 runs (49 atoms): 954 to 2,346 s each on 16 vCPUs (AMD EPYC, AMD EPYC 9755, Intel Xeon).", "single points in our DFT code, with searches for lower electronic states, by r²SCAN+rVV10, rev-vdW-DF2, RPBE, 4 runs (1 to 49 atoms): 54 to 1,203 s each on 16 vCPUs (AMD EPYC, Intel Xeon).", "HSE06+rVV10 single point in our DFT code, started from r²SCAN+rVV10's, with searches for lower electronic states, 3 runs (48 to 49 atoms): 31 to 38 s each on one H100.", "single points in our DFT code, with searches for lower electronic states, by r²SCAN+rVV10 (48 atoms): 423 s on 16 vCPUs (Intel Xeon).", "HSE06+rVV10 single point in our DFT code, started from r²SCAN+rVV10's, with searches for lower electronic states (1 atoms): 15 s on one H200.", "r²SCAN+rVV10 relaxation of the solid metal in our DFT code (1 atoms): 28 s on 8 vCPUs (AMD EPYC)."]}